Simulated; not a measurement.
{"formula": "Ag2GaAlSe4", "space_group": "I-4", "property": "self-trapping of a carrier as a small polaron", "of": {"carrier": "hole"}, "method": {"name": "r²SCAN+rVV10 supercell at one k-point, searched from several distortions in PBEsol, with the carrier's self-interaction avoided by taking its energy from an orbital of the distorted, neutral cell and its forces from a run with a twentieth of it", "program": "VASP 6.6.1, with our DFT code for the permittivities", "known_error": "In 34 cases in oxides and halides, of which only three were free holes, it agreed with measurement on whether a carrier traps itself."}, "notes": ["A starting distortion around a single atom was calculated for Se and Ag, and for no other element.", "Only a few of the crystal's bonds and sites were distorted, so a trap elsewhere isn't ruled out.", "The remaining notes are on the crystal's structure and ground state.", "r²SCAN+rVV10 puts Cu's and Ag's filled d levels too high, so such a compound's gap is typically 0.6 to 1.1 eV too narrow, and can close."], "structure": {"cell": {"a": 5.985, "c": 10.886}, "sites": [["Ag", "2a", 0, 0, 0], ["Ag", "2c", 0, 0.5, 0.25], ["Ga", "2b", 0, 0, 0.5], ["Al", "2d", 0, 0.5, 0.75], ["Se", "8g", 0.2163, 0.2509, 0.6259]], "relaxed_in": "r²SCAN+rVV10", "starting_structure": "a calculated one from the Open Quantum Materials Database"}, "values": {"trapping_energy_eV": 0.0}, "ground_state": {"method": "r²SCAN+rVV10", "program": "our DFT code", "energy_above_hull_meV_per_atom": 1, "magnetic_order": "none"}, "notes_on_the_results": {"notes": ["The supercell has 48 atoms, and its images lie 10.9 Å apart. In that cell, at one mean-value k-point, away from Γ, VASP relaxed five starting distortions with PBEsol, in which none bound the hole, and then the likeliest of them with r²SCAN+rVV10. In r²SCAN+rVV10, at that k-point, the undistorted cell's highest filled orbital is 54% on Se and 44% on Ag, counting only what lies within spheres about the atoms.", "No self-trapped hole was found. From the likeliest starting structure it spread too far to count as localised in both functionals, even when the forces that it exerts on the atoms were artificially increased. So the trapping energy is given as 0. A large polaron, wider than the cell, isn't ruled out."]}, "run_times": {"this_property": ["Our DFT code, r²SCAN single point, 2 runs (8 atoms): 8 s (4×4×4 k-mesh) and 15 s (200 k-points) on 4 vCPUs (AMD EPYC).", "Our DFT code, r²SCAN single point with band energies, 2 runs (8 atoms, 4×4×4 k-mesh): 9 s (bands at 3 k-points) and 21 s (bands at 62 k-points) on 4 vCPUs (AMD EPYC).", "Our DFT code, r²SCAN DFPT Γ-point phonons, permittivity and Born charges with their ground state (8 atoms, 128 k-points, further k-points of its own for the field's response): 78 s on 16 vCPUs (AMD EPYC).", "pydefect, finite-size charge corrections: 2 s on 4 vCPUs (AMD EPYC)."]}}